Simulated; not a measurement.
{"formula": "GaAlAs2", "space_group": "P-4m2", "property": "a dopant's or impurity's charge states, levels and formation energy", "of": {"defect": "Ni on Ga's site"}, "series": ["Guests on Ga's site in GaAlAs2 (P-4m2)", "Ni on Ga's site in different crystals"], "results": {"r²SCAN": {"method": {"name": "r²SCAN supercell at one k-point, searched from several starting structures in PBEsol, corrected for its size, and set against HSE06's band edges, with the energies of the states that are stable or nearly so from a larger supercell of 96 atoms at four k-points", "program": "VASP 6.6.1 for the supercells and the alignment of the band edges, and our DFT code for the host's permittivities, gap in HSE06 and competing phases, with our own scripts for the search, the relaxations and the size correction", "known_error": "As it's run here, against 45 measured levels of 3d metals on a site (19 in Si or Ge), this method was 0.21 eV off on average, or 17% of the gap (101% at worst), and mostly too high, where guessing mid-gap is 24% off. Any that it didn't find in the gap (8) count as at its edge. That missed our pass mark, since it often mistook the change from one guest to another. As it's run here, 30 levels of 3d metals were 0.19 eV from measured ones on average, or 22% of their mean depth, and mostly too high. Any that it didn't find in the gap (1) count as at its edge. The tests of the method as it's run here weren't blind: the calculation, and our rules for which values count, were refined after results on those cases had been seen, though nothing was fitted to them. With earlier builds and no larger supercell, a blind test passed our mark on 28 levels of Ti to Cu, nearly all in tetrahedral semiconductors, whose depths were 0.18 eV from measured ones on average (21% of the mean depth), though both in gaps of over 3.5 eV were 0.8 eV too high. Formation energies were checked only for 8 interstitial 3d metals in Si, and were 0.43 eV (16%) from measured ones on average, and mostly too low.", "formation_energies": "They are VASP's, all lowered by 0.02 eV, which is our DFT code's difference from it on single points at a charge of −1, each with its own elements. That is because VASP's PAW files here are lighter."}, "values": {"host_band_gap_in_HSE06_eV": 1.85, "stable_charges": [0, -1, -2], "transition_levels": [{"charges": "0/-1", "above_valence_band_eV": 0.67, "below_conduction_band_eV": 1.18}, {"charges": "-1/-2", "above_valence_band_eV": 1.59, "below_conduction_band_eV": 0.26}], "formation_energy_with_fermi_level_at_valence_band_top_eV": {"+2": 1.87, "+1": 1.68, "0": 1.57, "-1": 2.24, "-2": 3.83, "-3": 6.24}, "formation_energy_with_fermi_level_in_mid_gap_eV": 1.31, "growth_for_these_energies": {"favours_the_defect": "most", "chemical_potentials_from_elements_at_0_K_eV": {"Ni": -0.36, "Ga": -0.67}, "in_equilibrium_with": ["solid NiAs₂ from the Materials Project", "solid Ni₁₁As₈ from the Materials Project", "solid GaAs from the Materials Project"]}, "unpaired_electrons": {"0": 3, "-1": 2, "-2": 1}}, "bader_charges": {"method": "Bader's partition of r²SCAN's density in our DFT code, on VASP's structures and spins, in units of e. They are usually much smaller than formal charges.", "by_the_cell's_charge": {"0": {"guest": 0.39, "atom_that_it_replaces": 0.78, "nearest_neighbours": [{"element": "As", "count": 4, "mean_charge": -1.35, "in_the_perfect_crystal": -1.45}]}, "−1": {"guest": 0.39, "atom_that_it_replaces": 0.78, "nearest_neighbours": [{"element": "As", "count": 4, "mean_charge": -1.45, "in_the_perfect_crystal": -1.45}]}, "−2": {"guest": 0.21, "atom_that_it_replaces": 0.78, "nearest_neighbours": [{"element": "As", "count": 4, "mean_charge": -1.48, "in_the_perfect_crystal": -1.45}]}}}, "second_code": {"method": "Our DFT code repeated the stable states in r²SCAN as single points on VASP's structures and spins, with its own PAW files and its own energies of the elements. It then searched each for a lower electronic state, with the spin free and the atoms held. The structures, the band edges, any change in a larger supercell and any hydrogen-like estimate are taken from the first calculation, so those aren't checked.", "levels_above_valence_band": {"(0/−1)": {"VASP_eV": 0.67, "dft_eV": 0.65, "difference_as_percent_of_the_gap": -0.8}, "(−1/−2)": {"VASP_eV": 1.59, "dft_eV": 1.61, "difference_as_percent_of_the_gap": 1.0}}, "formation_energy_from_the_elements_in_mid_gap": {"VASP_eV": 1.64, "dft_eV": 1.62, "difference_as_percent": -1.0}, "search_by_charge": {"0": "It found no state more than 0.05 eV lower.", "−1": "It found no state more than 0.05 eV lower.", "−2": "It found no state more than 0.05 eV lower."}}}, "HSE06": {"method": {"name": "HSE06 supercell at one k-point, with the atoms relaxed from where r²SCAN left them after a search in PBEsol, and corrected for its size, with r²SCAN's changes of energy in a larger supercell of 96 atoms at four k-points", "program": "Our DFT code, after the semilocal runs in VASP 6.6.1, with our own scripts for the search, the relaxations and the size correction", "known_error": "As it's run here, against 45 measured levels of 3d metals on a site (19 in Si or Ge), this method was 0.18 eV off on average, or 16% of the gap (101% at worst), where guessing mid-gap is 24% off. Any that it didn't find in the gap (7) count as at its edge. That missed our pass mark, since it often mistook the change from one guest to another. As it's run here, 30 levels of 3d metals were 0.18 eV from measured ones on average, or 21% of their mean depth. Any that it didn't find in the gap (5) count as at its edge. The tests of the method as it's run here weren't blind: the calculation, and our rules for which values count, were refined after results on those cases had been seen, though nothing was fitted to them."}, "values": {"host_band_gap_eV": 1.85, "stable_charges": [0, -1, -2], "transition_levels": [{"charges": "0/-1", "above_valence_band_eV": 0.34, "below_conduction_band_eV": 1.5}, {"charges": "-1/-2", "above_valence_band_eV": 1.59, "below_conduction_band_eV": 0.25}], "capture_of_a_carrier": {"check_of_the_relaxation_energy": {"method": "r²SCAN in VASP, on its own structures, corrected for each cell's size", "in_the_first_supercell_at_one_k_point_eV": 0.17, "in_96_atoms_with_four_k_points_eV": 0.15}, "charge_before": 0, "captures": "electron", "zero_phonon_line_eV": 1.5, "relaxation_energy_eV": 0.2, "mean_phonon_energy_meV": 26, "huang_rhys_factor": 7.7, "classical_barrier_to_nonradiative_capture_eV": 2.16, "emission_peak_if_radiative_eV": 1.31, "emission_width_at_300_K_eV": 0.25}}, "second_code": {"method": "For a random sample, VASP repeated this study in HSE06 with its own PAW files, from the same structures of r²SCAN's, which it relaxed. It shares the host's gap, the step from the supercell's k-point to the valence-band top, the permittivity and r²SCAN's changes in a larger supercell. It tried only the spins that r²SCAN had, and made no search for a lower state.", "levels_above_valence_band": {"(0/−1)": {"dft_eV": 0.34, "VASP_eV": 0.36, "difference_as_percent_of_the_gap": 1.1}, "(−1/−2)": {"dft_eV": 1.59, "VASP_eV": 1.59, "difference_as_percent_of_the_gap": -0.1}}, "formation_energy_from_the_elements_in_mid_gap": {"dft_eV": 1.16, "VASP_eV": 1.1, "difference_as_percent": -5.0}}}, "DD-RSH-CAM": {"method": {"name": "DD-RSH-CAM supercell at one k-point, with the atoms relaxed from where r²SCAN left them after a search in PBEsol, and corrected for its size, with r²SCAN's changes of energy in a larger supercell of 96 atoms at four k-points", "program": "Our DFT code, after the semilocal runs in VASP 6.6.1, with our own scripts for the search, the relaxations and the size correction", "known_error": "As it's run here, against 42 measured levels of 3d metals on a site (19 in Si or Ge), this method was 0.23 eV off on average, or 19% of the gap (89% at worst), where guessing mid-gap is 24% off. Any that it didn't find in the gap (7) count as at its edge. That missed our pass mark, since it often mistook the change from one guest to another. It gave no value for 3 more. As it's run here, 27 levels of 3d metals were 0.44 eV from measured ones on average, or 51% of their mean depth. We count that as a miss. Any that it didn't find in the gap (7) count as at its edge. It gave no value for 3 more, which may be the harder ones. The tests of the method as it's run here weren't blind: the calculation, and our rules for which values count, were refined after results on those cases had been seen, though nothing was fitted to them."}, "values": {"host_band_gap_eV": 2.01, "stable_charges": [0, -1], "transition_levels": [{"charges": "0/-1", "above_valence_band_eV": 0.29, "below_conduction_band_eV": 1.72, "doubt": "Its hole may be widely spread, which in so small a cell makes it too deep"}]}, "second_code": {"method": "For a random sample, VASP repeated this study in DD-RSH-CAM with its own PAW files, from the same structures of r²SCAN's, which it relaxed. It shares the host's gap, the step from the supercell's k-point to the valence-band top, the permittivity and r²SCAN's changes in a larger supercell. It tried only the spins that r²SCAN had, and made no search for a lower state."}}}, "formation_energy_from_the_elements_in_mid_gap": {"about": "The guest comes from its element at 0 K, and any atom that it replaces returns to its own, so no compound limits their chemical potentials. The Fermi level is in the middle of HSE06's gap, and each method has its own lowest charge there. The elements have r²SCAN's structures and magnetic orders in each method, but for weak moments and moves worth under 0.05 eV, and any change that r²SCAN found in a larger supercell is added in each. Unless it's noted otherwise, the r²SCAN and rev-vdW-DF2 values are VASP's, shifted by our DFT code's difference from it on single points in r²SCAN. The HSE06 value comes from the same code and supercells as its levels, with no dispersion forces. The rev-vdW-DF2 value comes from single points in VASP on r²SCAN's structures and spins, at each charge within 0.5 eV of the lowest in r²SCAN. HSE06's and rev-vdW-DF2's formation energies haven't been checked against measurements. HSE06's value rests on elemental Ni, and a hybrid is poorly suited to a magnetic metal.", "r²SCAN": {"program": "VASP, shifted towards our DFT code", "charge": -1, "energy_eV": 1.62}, "HSE06": {"program": "our DFT code", "charge": -1, "energy_eV": 1.16, "by_charge_with_fermi_level_at_valence_band_top_eV": {"0": 1.74, "−1": 2.08, "−2": 3.67}}, "rev-vdW-DF2": {"program": "VASP, shifted towards our DFT code", "charge": -1, "energy_eV": 1.64}, "agreement": {"on_the_sign": "they agree", "spread_eV": 0.48, "spread_as_percent_of_the_mean_size": 33}}, "explaining_quantities": {"about": "These are for the first supercell, and the charges that came out stable, except those whose energy is only an estimate. Each functional relaxes from the last one's structure, and stops once it's predicted to gain under 8 meV more (16 in r²SCAN, after its first step), so distances may be a few hundredths of an Å off its own minimum, or still the last one's. One k-point can split bonds that should be equal, by as much as 6% for a soft centre in a narrow gap, and so a splitting of that size doesn't show a real distortion. A guest's move off its site may be false too. Orbitals are Kohn–Sham ones at the supercell's one k-point, which misses the band edges, and count from that functional's own valence-band top with no correction for the cell's charge, so they aren't transition levels. The nearest atoms needn't all be bonded.", "host_band_edges_on_r²SCAN's_structure_with_the_mean_potentials_aligned": {"r²SCAN": {"valence_band_top_eV": 0.0, "conduction_band_bottom_eV": 1.45}, "HSE06": {"valence_band_top_eV": -0.2, "conduction_band_bottom_eV": 1.65}}, "host_static_permittivity_in_r²SCAN_principal_values": [11.8, 11.8, 11.8], "r²SCAN": {"moments_and_shares": "within VASP's atomic spheres", "nearest_atoms_of_the_replaced_atom_Å": {"As": [2.46, 2.46, 2.46, 2.46]}, "by_charge": {"0": {"nearest_atoms_Å": {"As": [2.36, 2.36, 2.36, 2.37]}, "guest_off_its_site_Å": 0.04, "largest_move_of_a_host_atom_Å": 0.13, "the_cell's_moment_μB": 3, "moment_on_the_guest_μB": 1.29, "highest_filled_orbital": {"eV": 0.07, "percent_on_the_guest": 13}, "lowest_empty_orbital": {"eV": 0.53, "percent_on_the_guest": 60}}, "-1": {"nearest_atoms_Å": {"As": [2.35, 2.35, 2.38, 2.38]}, "guest_off_its_site_Å": 0.1, "largest_move_of_a_host_atom_Å": 0.14, "the_cell's_moment_μB": 2, "moment_on_the_guest_μB": 1.19, "highest_filled_orbital": {"eV": 0.19, "percent_on_the_guest": 53}, "lowest_empty_orbital": {"eV": 1.01, "percent_on_the_guest": 73}}, "-2": {"nearest_atoms_Å": {"As": [2.33, 2.33, 2.35, 2.35]}, "guest_off_its_site_Å": 0.05, "largest_move_of_a_host_atom_Å": 0.15, "the_cell's_moment_μB": 1, "moment_on_the_guest_μB": 0.76, "highest_filled_orbital": {"eV": 1.06, "percent_on_the_guest": 76}, "lowest_empty_orbital": {"eV": 1.7, "percent_on_the_guest": 77}}}}, "HSE06": {"moments_and_shares": "Hirshfeld's and Voronoi's, in our DFT code", "nearest_atoms_of_the_replaced_atom_Å": {"As": [2.46, 2.46, 2.46, 2.46]}, "by_charge": {"0": {"nearest_atoms_Å": {"As": [2.38, 2.38, 2.4, 2.39]}, "guest_off_its_site_Å": 0.08, "largest_move_of_a_host_atom_Å": 0.13, "the_cell's_moment_μB": 3, "moment_on_the_guest_μB": 1.53, "highest_filled_orbital": {"eV": -0.04, "percent_on_the_guest": 4}, "lowest_empty_orbital": {"eV": 0.62, "percent_on_the_guest": 19}}, "-1": {"nearest_atoms_Å": {"As": [2.39, 2.4, 2.41, 2.41]}, "guest_off_its_site_Å": 0.11, "largest_move_of_a_host_atom_Å": 0.11, "the_cell's_moment_μB": 2, "moment_on_the_guest_μB": 1.49, "highest_filled_orbital": {"eV": 0.04, "percent_on_the_guest": 4}, "lowest_empty_orbital": {"eV": 1.88, "percent_on_the_guest": 58}}, "-2": {"nearest_atoms_Å": {"As": [2.36, 2.37, 2.38, 2.38]}, "guest_off_its_site_Å": 0.06, "largest_move_of_a_host_atom_Å": 0.13, "the_cell's_moment_μB": 1, "moment_on_the_guest_μB": 0.91, "highest_filled_orbital": {"eV": 0.59, "percent_on_the_guest": 44}, "lowest_empty_orbital": {"eV": 2.59, "percent_on_the_guest": 1}}}}, "DD-RSH-CAM": {"moments_and_shares": "Hirshfeld's and Voronoi's, in our DFT code", "nearest_atoms_of_the_replaced_atom_Å": {"As": [2.46, 2.46, 2.47, 2.47]}, "by_charge": {"0": {"nearest_atoms_Å": {"As": [2.47, 2.47, 2.48, 2.49]}, "guest_off_its_site_Å": 0.08, "largest_move_of_a_host_atom_Å": 0.08, "the_cell's_moment_μB": 3, "moment_on_the_guest_μB": 1.91, "highest_filled_orbital": {"eV": -0.07, "percent_on_the_guest": 2}, "lowest_empty_orbital": {"eV": 0.47, "percent_on_the_guest": 5}}, "-1": {"nearest_atoms_Å": {"As": [2.47, 2.47, 2.48, 2.48]}, "guest_off_its_site_Å": 0.08, "largest_move_of_a_host_atom_Å": 0.08, "the_cell's_moment_μB": 2, "moment_on_the_guest_μB": 1.86, "highest_filled_orbital": {"eV": -0.01, "percent_on_the_guest": 3}, "lowest_empty_orbital": {"eV": 2.6, "percent_on_the_guest": 4}}}}}, "structure": {"host": {"relaxed_in": "r²SCAN", "relaxed_by": "our DFT code", "cell": {"a": 4.014, "c": 5.669}, "sites": [["Ga", "1a", 0, 0, 0], ["Al", "1c", 0.5, 0.5, 0.5], ["As", "2g", 0, 0.5, 0.2507]], "starting_structure": "an ordered model of a disordered alloy, made by putting other elements into a structure from the Materials Project or the Crystallography Open Database and relaxing it with the learned potential PET-OMat"}, "defect_in_r²SCAN": {"supercell_vectors_Å": [[-4.014, -8.028, -5.669], [4.014, -8.028, 5.669], [-8.028, 4.014, 5.669]], "the_16_nearest_atoms_from_the_guest_by_charge_Å": {"0": [["As", 1.9, 0.0, -1.39], ["As", -1.91, 0.0, -1.38], ["As", -0.01, 1.96, 1.33], ["As", -0.01, -1.96, 1.32], ["Al", 1.99, 2.0, 2.77], ["Al", 1.99, -2.01, 2.77], ["Al", -2.0, -2.0, 2.78], ["Al", -2.0, 2.0, 2.78], ["Ga", 3.98, -0.01, -0.05], ["Ga", -3.99, 0.0, -0.03], ["Al", -1.99, 1.99, -2.85], ["Al", 1.99, 1.99, -2.85], ["Al", -1.99, -1.99, -2.85], ["Al", 1.99, -1.99, -2.85], ["Ga", 0.01, 4.01, -0.05], ["Ga", 0.0, -4.02, -0.05]], "-1": [["As", -1.99, 0.01, -1.26], ["As", 2.01, 0.0, -1.22], ["As", 0.04, 1.89, 1.45], ["As", 0.05, -1.89, 1.45], ["Al", -2.0, -1.97, -2.7], ["Al", 2.04, 1.97, -2.68], ["Al", -2.0, 1.98, -2.7], ["Al", 2.04, -1.97, -2.68], ["Ga", 0.04, -3.96, 0.12], ["Ga", 0.01, 3.96, 0.13], ["Al", -1.94, -1.99, 2.89], ["Al", -1.94, 2.0, 2.89], ["Ga", -4.02, 0.01, 0.08], ["Al", 2.01, 2.01, 2.9], ["Al", 2.01, -2.01, 2.9], ["Ga", 4.07, 0.0, 0.08]], "-2": [["As", -1.92, 0.01, -1.31], ["As", 1.93, 0.01, -1.31], ["As", 0.0, -1.86, 1.43], ["As", 0.0, 1.87, 1.42], ["Ga", -0.01, -3.92, 0.09], ["Al", -2.02, -1.94, -2.76], ["Ga", -0.02, 3.93, 0.09], ["Al", 2.03, -1.94, -2.76], ["Al", 2.02, 1.96, -2.76], ["Al", -2.03, 1.95, -2.76], ["Ga", -3.97, 0.01, -0.01], ["Ga", 3.98, 0.01, 0.0], ["Al", -1.96, -2.0, 2.86], ["Al", -1.95, 2.02, 2.85], ["Al", 1.96, -2.01, 2.86], ["Al", 1.96, 2.03, 2.86]]}}}, "notes": {"on all the methods": ["Charges from +3 to −3 were calculated, in a supercell of 48 atoms whose images lie 10.6 Å apart. There, at one mean-value k-point, away from Γ, VASP relaxed 62 defect structures with PBEsol, and then, with r²SCAN, the best at each charge that the defect held. A relaxation stops, often at its first step in the second functional, once it is predicted to gain under 4 meV more in the first or 8 meV in the second (16 after its first step), and that gain is counted. One that runs out of steps may have up to 50 meV left. The size correction (after Kumagai and Oba) uses a static permittivity of 11.8. Of the structures in PBEsol, 28 began from random distortions, at charges of +2, +1, 0, −1 and −2. Where PBEsol left other forms near the best there, the lowest few were relaxed in r²SCAN too. That stage found no clearly lower state that is counted.", "Only the nearest neighbours are listed, so longer bonds may be left out.", "Every value leaves out spin–orbit coupling, which in r²SCAN narrows the host's gap by 0.10 eV (7%).", "The host was relaxed with its symmetry kept. On a coarser k-mesh that both codes took, VASP's gap with the supercell's PAW files differs from our DFT code's in HSE06 by −0.003 eV (−0.2%), and in DD-RSH-CAM by −0.003 eV (−0.2%).", "DD-RSH-CAM's share of exact exchange comes from the electronic permittivity in r²SCAN, and wasn't made self-consistent. Fitted to the screening in the random-phase approximation on r²SCAN's bands, its inverse range is 1.20 Å⁻¹.", "The search can still miss a lower structure. In 91 settled defects of a random sample, twelve further random starting structures at each charge that they held lowered the least energy at some Fermi level by over 0.1 eV in 11, in r²SCAN's first supercell. The median of those falls was 0.4 eV (17% of the gap), and the largest 1.9 eV. Counting unstable charges too, 27 of 424 states fell by over 0.1 eV. This record's values include no such further random structures.", "To scale any error here, 0.1 eV is 5.4% of this crystal's gap in HSE06. The tests and other runs of ours that the methods' notes cite mostly used earlier builds of the programs."], "on r²SCAN": ["Aligned by the mean electrostatic potential, HSE06's valence-band top lies 0.20 eV below r²SCAN's, and its conduction-band bottom 0.19 eV above r²SCAN's, whose gap is 1.45 eV with the supercell's settings. Unless it is said below, a deep level stays put while those edges move, so its depth changes by that edge's shift.", "With r²SCAN, VASP also relaxed the states that are stable or nearly so in a larger supercell, of 96 atoms whose images lie 13.9 Å apart, and corrected them likewise. That changed their energies by +0.07 eV at +2, +0.17 eV at +1, +0.07 eV at 0, +0.05 eV at −1 and +0.02 eV at −2. In that cell they and the perfect crystal were last relaxed with four k-points in place of one, which by itself changed their energies by up to 0.05 eV, except that a state with a trapped or a widely spread carrier kept one, and takes that change from a state without it. The results include those changes, while the structures and the relaxation that follows a capture are the first cell's. Any other charge takes the change of the nearest one that was repeated. Counting from the valence-band top, the first cell alone gave (0/−1) at 0.68 eV; (−1/−2) at 1.62 eV.", "No positive state was found to be stable in the gap (though the crossing (+1/0) lies only 0.11 eV inside the valence band).", "At a charge of −1, with two unpaired electrons and 76% of the atoms' spin on one Ni, it has 4 As at 2.35 to 2.38 Å, where Ga had 4 As at 2.46 Å. At a charge of −2, with one unpaired electron and 84% of the atoms' spin on one Ni, it has 4 As at 2.34 Å, where Ga had 4 As at 2.46 Å. At a charge of 0, with three unpaired electrons and 60% of the atoms' spin on one Ni, it has 4 As at 2.36 Å, where Ga had 4 As at 2.46 Å.", "These energies put the crystal 4 meV per atom above its competing phases of other formulas, which is within the functional's error, so it is taken as level with them, which narrows the chemical potentials' range or fixes them.", "Of that relaxation, 0.04 eV is the correction for the cell's size, mostly for the ions' polarisation beyond it. The motion and its forces are only those within the cell. By the forces that set off that motion, the phonons' mean energy is 28 meV, and so the Huang–Rhys factor is 5.9. That makes the band 0.16 eV wide at half its height in the cold, and 0.23 eV at 300 K. The two states' parabolas cross 1.6 eV up, which is the classical barrier to capture without light. Any error in HSE06's gap passes into these energies. Stiff modes rule the phonons' mean energy, so the Huang–Rhys factor is a lower bound. This isn't the light of a transition within Ni's own d or f shells, which wasn't calculated. In our tests of an earlier version of this method in GaN, emission peaks were 0.15 to 0.9 eV too low, or 4 to 26% of its gap.", "Where Ni has a partly filled d or f shell, its levels are less sure, since r²SCAN misplaces such a shell. That near the conduction-band bottom, and at so high a charge, (−1/−2) may not lie in the gap at all, given the error of the correction for the cell's size.", "With the Fermi level at the valence-band top, the formation energy is 2.70 eV at a charge of +3. By these runs that charge is never stable, and in a larger cell the defect may not keep it.", "At a charge of +2 and +1, where it isn't stable, the last carriers may be the band's own, which only so small a cell holds near the defect.", "The chemical potentials rest on energies at 0 K in r²SCAN, by our DFT code, of the elements, the host and any competing phases, each relaxed within its symmetry and searched for lower magnetic states in small cells. Those phases were picked from lists of known and predicted crystals by earlier calculations and learned potentials' estimates, so one may have been missed. Unmeasured cells that seem to be only the host with a little of the guest weren't counted."], "on HSE06": ["Our DFT code then relaxed the perfect cell and nine of the defect's structures in HSE06, on the same lattice. The perfect cell's atoms hardly moved. The valence-band top and the gap of 1.85 eV are HSE06's by our DFT code for the crystal's own cell, whose atoms were relaxed likewise, but on a k-mesh and with its symmetry kept. That hardly changed the gap.", "At each structure's end our DFT code searched for a lower electronic state, with the net spin free. The atoms were held in that search, so it can miss a state that is lower only once they have moved. At a charge of +3 it found a state 0.06 eV lower, with a net moment of 0.0 μB, which isn't counted, since a carrier is in a band or a wide orbital there, which gains too much by exchange with itself in so small a cell.", "With r²SCAN, VASP also relaxed the states that are stable or nearly so in a larger supercell, of 96 atoms whose images lie 13.9 Å apart, and corrected them likewise. That changed their energies by +0.07 eV at +2, +0.17 eV at +1, +0.07 eV at 0, +0.05 eV at −1 and +0.02 eV at −2. In that cell they and the perfect crystal were last relaxed with four k-points in place of one, which by itself changed their energies by up to 0.05 eV, except that a state with a trapped or a widely spread carrier kept one, and takes that change from a state without it. HSE06 wasn't run in that cell, and its energies at those charges are given the same changes. Any other charge takes the change of the nearest one that was repeated.", "As the Fermi level rises through the gap, the defect's charge goes from 0 to −1, then −2. (0/−1) lies 0.34 eV above the valence-band top and 1.50 eV below the conduction-band bottom. (−1/−2) lies 1.59 eV above the valence-band top and 0.25 eV below the conduction-band bottom. No positive state was found to be stable in the gap (though the crossing (+1/0) lies only 0.10 eV inside the valence band).", "Counting from the valence-band top, the study from r²SCAN's energies, in the same gap, has (0/−1) at 0.67 eV; (−1/−2) at 1.59 eV.", "At a charge of −1, with two unpaired electrons and 74% of the atoms' spin on one Ni, it has 4 As at 2.40 Å, where Ga had 4 As at 2.46 Å. At a charge of 0, with three unpaired electrons and 51% of the atoms' spin on one Ni, it has 4 As at 2.39 Å, where Ga had 4 As at 2.46 Å. At a charge of −2, with one unpaired electron and 89% of the atoms' spin on one Ni, it has 4 As at 2.37 Å, where Ga had 4 As at 2.46 Å.", "The defect's own relaxation in HSE06 gained 0.02 eV at +3, 0.05 eV at +2, 0.04 eV at +1, 0.03 eV at 0, 0.05 eV at −1, 0.05 eV at −2 and 0.00 eV at −3.", "At a charge of 0 the defect can capture an electron from the conduction-band bottom, which frees 1.50 eV. The atoms then move, by 2.4 amu^½ Å in mass-weighted distance, and give 0.20 eV to phonons, so the emission peaks at 1.31 eV. Of that relaxation, 0.04 eV is the correction for the cell's size, mostly for the ions' polarisation beyond it. The motion and its forces are only those within the cell. By the forces that set off that motion, the phonons' mean energy is 26 meV, and so the Huang–Rhys factor is 7.7. That makes the band 0.17 eV wide at half its height in the cold, and 0.25 eV at 300 K. The two states' parabolas cross 2.2 eV up, which is the classical barrier to capture without light. Any error in HSE06's gap passes into these energies. Stiff modes rule the phonons' mean energy, so the Huang–Rhys factor is a lower bound. This isn't the light of a transition within Ni's own d or f shells, which wasn't calculated. This hybrid's light, as it's calculated here, wasn't checked against measurement.", "Where Ni has a partly filled d or f shell, its levels are less sure, since its starting structures and spins come from semilocal functionals, and a hybrid too can misplace such a shell. That near the conduction-band bottom, and at so high a charge, (−1/−2) may not lie in the gap at all, given the error of the correction for the cell's size."], "on DD-RSH-CAM": ["Our DFT code then relaxed the perfect cell and nine of the defect's structures in DD-RSH-CAM, on the same lattice. The perfect cell's atoms moved by up to 0.01 Å, which gained 0.01 eV, and the defect's structures were given the same moves beforehand. The valence-band top and the gap of 2.01 eV are DD-RSH-CAM's by our DFT code for the crystal's own cell, whose atoms were relaxed likewise, but on a k-mesh and with its symmetry kept. That narrowed the gap by 0.01 eV. DD-RSH-CAM's share of exact exchange falls from 100% at short range to 10% at long range, which is the inverse of the crystal's electronic permittivity, and is half way between at 0.4 Å.", "A carrier is widely spread in the hybrid. In so small a cell such a hole's exchange with itself and the size correction tend to make its level too deep, and it may really be shallow.", "At each structure's end our DFT code searched for a lower electronic state, with the net spin free. The atoms were held in that search, so it can miss a state that is lower only once they have moved. At a charge of +1 it found a state 1.87 eV lower, with a net moment of 2.0 μB, which isn't counted, since a carrier is in a band or a wide orbital there, which gains too much by exchange with itself in so small a cell. At a charge of −3 it found a state 1.13 eV lower, with a net moment of 2.0 μB, which isn't counted, since a carrier is in a band or a wide orbital there, which gains too much by exchange with itself in so small a cell.", "With r²SCAN, VASP also relaxed the states that are stable or nearly so in a larger supercell, of 96 atoms whose images lie 13.9 Å apart, and corrected them likewise. That changed their energies by +0.07 eV at +2, +0.17 eV at +1, +0.07 eV at 0, +0.05 eV at −1 and +0.02 eV at −2. In that cell they and the perfect crystal were last relaxed with four k-points in place of one, which by itself changed their energies by up to 0.05 eV, except that a state with a trapped or a widely spread carrier kept one, and takes that change from a state without it. DD-RSH-CAM wasn't run in that cell, and its energies at those charges are given the same changes. Any other charge takes the change of the nearest one that was repeated.", "As the Fermi level rises through the gap, the defect's charge goes from 0 to −1. (0/−1) lies 0.29 eV above the valence-band top and 1.72 eV below the conduction-band bottom. No positive state was found to be stable in the gap.", "Counting from the valence-band top, the study from r²SCAN's energies, in HSE06's gap of 1.8 eV, has (0/−1) at 0.67 eV; (−1/−2) at 1.59 eV.", "At a charge of −1, with two unpaired electrons and 93% of the atoms' spin on one Ni, it has 4 As at 2.47 Å, where Ga had 4 As at 2.46 Å. At a charge of 0, with three unpaired electrons and 64% of the atoms' spin on one Ni, it has 4 As at 2.48 Å, where Ga had 4 As at 2.46 Å.", "In DD-RSH-CAM some of the charge is in a band at a charge of +3 and +2, so those are left out.", "The defect's own relaxation in DD-RSH-CAM gained 0.20 eV at +1, 0.25 eV at 0, 0.21 eV at −1, 0.11 eV at −2 and 0.01 eV at −3. At a charge of 0 a carrier has a wide orbital, which in so small a cell gains up to 0.19 eV too much by exchange with itself, so it may be bound that much less.", "The following capture's numbers are only for information, and aren't settled, since a carrier has a wide orbital, which so small a cell confines. At a charge of 0 the defect can capture an electron from the conduction-band bottom, which frees 1.72 eV. The atoms then move, by 1.5 amu^½ Å in mass-weighted distance, and give 0.10 eV to phonons, so the emission peaks at 1.62 eV. Of that relaxation, 0.03 eV is the correction for the cell's size, mostly for the ions' polarisation beyond it. The motion and its forces are only those within the cell. They relax too little within the cell for the phonons' energy to be told from noise, but by a classical estimate the band is 0.17 eV wide at half its height at 300 K. As it came, that energy is 25 meV, for a Huang–Rhys factor of 4.2, which is only for information. The two states' parabolas cross 6.4 eV up, which is the classical barrier to capture without light. Any error in DD-RSH-CAM's gap passes into these energies.", "Where Ni has a partly filled d or f shell, its levels are less sure, since its starting structures and spins come from semilocal functionals, and a hybrid too can misplace such a shell."]}, "run_times": ["HSE06 single point, with a search for lower states, in our DFT code, 2 runs (48 atoms): 235 to 1,195 s each on 8 vCPUs (Intel Xeon).", "HSE06 relaxation, with a search for lower states, in our DFT code, 11 runs (48 atoms): 103 to 4,649 s each on 8 vCPUs (AMD EPYC, Intel Xeon).", "HSE06 band edges of the host in our DFT code, 2 runs (4 atoms): 6 to 10 s each on 16 vCPUs (AMD EPYC, Intel Xeon).", "HSE06 relaxation of the host's own cell in our DFT code (4 atoms): 9 s on 8 vCPUs (AMD EPYC).", "DD-RSH-CAM single point, with a search for lower states, in our DFT code, 2 runs (48 atoms): 261 to 1,507 s each on 8 vCPUs (AMD EPYC).", "DD-RSH-CAM relaxation, with a search for lower states, in our DFT code, 11 runs (48 atoms): 252 to 8,082 s each on 8 vCPUs (AMD EPYC, Intel Xeon).", "DD-RSH-CAM band edges of the host in our DFT code, 2 runs (4 atoms): 14 to 33 s each on 16 vCPUs (AMD EPYC, Intel Xeon).", "DD-RSH-CAM relaxation of the host's own cell in our DFT code (4 atoms): 11 s on 8 vCPUs (AMD EPYC).", "HSE06 single point of a reference in our DFT code, 2 runs (1 to 4 atoms): 24 to 94 s each on 8 vCPUs (AMD EPYC).", "r²SCAN single point, with a search for lower states, in our DFT code, 4 runs (48 atoms): 91 to 288 s each on 8 vCPUs (AMD EPYC, Intel Xeon).", "r²SCAN single point of a reference in our DFT code, 2 runs (1 to 4 atoms): 4 to 5 s each on 8 vCPUs (AMD EPYC)."]}